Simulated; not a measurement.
{"formula": "Y3AgAl3Sn2", "space_group": "P-62m", "property": "plasma frequency and Fermi velocity", "method": {"name": "r²SCAN", "program": "The DFT code and BoltzTraP2 26.3.1", "known_error": "In our tests on 28 metals, its plasma frequencies missed the measured ones by 13% in the median and were mostly too high, most of all in the magnets Fe and FeSn, at 1.7 and 2.6 times the measured."}, "notes": ["BoltzTraP2 interpolated the bands from 96 irreducible k-points. The sums over the Fermi surface are at 300 K, without spin–orbit coupling. The plasma frequency is Drude's, unscreened. All electrons are taken to have one mean free path λ, which isn't calculated. Correlations that make electrons heavier are left out."], "structure": {"cell": {"a": 7.303, "c": 4.389}, "sites": [["Y", "3f", 0.4014, 0, 0], ["Ag", "1a", 0, 0, 0], ["Al", "3g", 0.7722, 0, 0.5], ["Sn", "2d", "1/3", "2/3", 0.5]], "relaxed_in": "r²SCAN", "starting_structure": "a calculated one from the Alexandria database"}, "values": {"plasma_frequency_eV": 3.48, "rms_fermi_velocity_1e5_m_per_s": 5.35, "resistivity_times_mean_free_path_1e-16_ohm_m2": 22.4, "lowest_plasma_frequency_eV": 2.92, "highest_plasma_frequency_eV": 3.72, "resistivity_times_mean_free_path_along_best_axis_1e-16_ohm_m2": 19.7, "resistivity_times_mean_free_path_along_worst_axis_1e-16_ohm_m2": 30.8}, "ground_state": {"method": "r²SCAN", "program": "dft", "energy_above_hull_meV_per_atom": 36, "magnetic_order": "none"}, "notes_on_the_results": {"notes": ["The plasma frequency is 3.72 eV in the ab plane and 2.92 along c, with a root mean square of 3.48. On their own k-mesh, these sums have 0.36 states per eV and atom at the Fermi level.", "The resistivity times λ is 19.7 × 10⁻¹⁶ Ω m² in the ab plane and 30.8 along c, with a harmonic mean of 22.4."]}, "run_times": {"this_property": ["r²SCAN single point with band energies, 2 runs (9 atoms, 324 k-points): 14 s (bands at 48 k-points) and 17 s (bands at 96 k-points) on 4 vCPUs (AMD EPYC).", "r²SCAN single point with band energies (9 atoms, 324 k-points, bands at 320 k-points): 20 s on 16 vCPUs (Intel Xeon).", "BoltzTraP2, band interpolation and Boltzmann transport, 2 runs (9 atoms, 5 bands): 3 s (96 irreducible k-points) and 4 s (48 irreducible k-points) on 4 vCPUs (AMD EPYC).", "Together these used 7.9 vCPU-minutes."]}}